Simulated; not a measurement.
{"formula": "C16H13CuIN2P", "space_group": "P-1", "property": "effective masses", "method": {"name": "r²SCAN+rVV10 without spin–orbit coupling or phonons, as the bare bands' conductivity masses, averaged over each edge's carriers at 300 K", "program": "The DFT code and BoltzTraP2 26.3.1"}, "notes": ["A carrier's mass is the harmonic mean over directions.", "The distance to the next band is the least at one k-point, among the states within 0.1 eV of the edge.", "A density-of-states mass gives the effective density of states at 300 K, and can lie under the conductivity mass where a band isn't parabolic.", "Spin–orbit coupling on its heavy atoms can change the masses markedly.", "Values are capped at 50 mₑ. A heavier mass is only rough, and the interpolation's noise can make it far too light.", "Coordinates of k are in the reciprocal axes of the conventional cell.", "The remaining notes are on the crystal's structure and ground state.", "r²SCAN binds monovalent Cu in halides too weakly against divalent Cu and the metal, by 0.3 to 0.5 eV for each Cu atom in our tests against measurement. So it makes the real CuCl, CuBr and CuI unstable, and halides with less Cu too stable.", "r²SCAN+rVV10 puts Cu's and Ag's filled d levels too high, so such a compound's gap is typically 0.6 to 1.1 eV too narrow, and can close."], "caution": "Some of these results are doubtful; see the notes after them.", "values": {"electron_mass_mₑ": 6.4, "electron_masses_by_direction_mₑ": {"at 5° from a": 2.9, "at 22° from [01−1]": 13, "at 24° from [011]": 20}, "electron_density_of_states_mass_mₑ": 7.3, "effective_density_of_conduction_states_at_300_K_per_cm3": 5e+20, "conduction_bottom_at": "zone-boundary point k = (−0.5, 0.5, 0.5)", "distance_to_the_next_conduction_band_eV": 0.09, "hole_mass_mₑ": "over 50", "hole_masses_by_direction_mₑ": {"at 18° from the normal to the ab plane": 28, "at 22° from b": "over 50", "at 11° from the normal to the bc plane": "over 50"}, "hole_density_of_states_mass_mₑ": 16, "effective_density_of_valence_states_at_300_K_per_cm3": 1.6e+21, "valence_top_at": "zone-boundary point k = (0, 0.5, 0)", "distance_to_the_next_valence_band_eV": 0.02}, "structure": {"cell": {"a": 9.046, "b": 9.352, "c": 9.573, "alpha": 89.87, "beta": 91.87, "gamma": 110.76}, "sites": [["N", "2i", 0.0348, 0.2584, 0.0133], ["N", "2i", 0.1797, 0.6018, 0.8289], ["H", "2i", 0.0926, 0.0517, 0.6818], ["H", "2i", 0.115, 0.8336, 0.3148], ["H", "2i", 0.1512, 0.5378, 0.6209], ["H", "2i", 0.2057, 0.1931, 0.1114], ["H", "2i", 0.2573, 0.0629, 0.9002], ["H", "2i", 0.2905, 0.9661, 0.5571], ["H", "2i", 0.3542, 0.5913, 0.3623], ["H", "2i", 0.3933, 0.8633, 0.7608], ["H", "2i", 0.3823, 0.968, 0.0943], ["H", "2i", 0.4137, 0.2385, 0.496], ["H", "2i", 0.4173, 0.5201, 0.6053], ["H", "2i", 0.3956, 0.4019, 0.1865], ["H", "2i", 0.4912, 0.3251, 0.967], ["Cu", "2i", 0.0479, 0.4103, 0.1678], ["C", "2i", 0.0409, 0.8285, 0.2225], ["C", "2i", 0.0758, 0.1076, 0.7756], ["C", "2i", 0.0582, 0.7532, 0.1019], ["C", "2i", 0.1411, 0.1883, 0.013], ["C", "2i", 0.1671, 0.1143, 0.8966], ["C", "2i", 0.2334, 0.5648, 0.7104], ["C", "2i", 0.2766, 0.6384, 0.9437], ["C", "2i", 0.3551, 0.7676, 0.2183], ["C", "2i", 0.3898, 0.041, 0.6197], ["C", "2i", 0.3833, 0.5582, 0.7018], ["C", "2i", 0.4122, 0.7104, 0.3346], ["C", "2i", 0.4323, 0.6428, 0.9401], ["C", "2i", 0.4264, 0.9221, 0.1841], ["C", "2i", 0.4473, 0.9829, 0.7347], ["C", "2i", 0.4597, 0.1941, 0.5853], ["C", "2i", 0.4853, 0.5998, 0.8182], ["P", "2i", 0.1889, 0.6416, 0.1133], ["I", "2i", 0.1038, 0.2881, 0.3963]], "relaxed_in": "r²SCAN+rVV10", "starting_structure": "a measured one from the Crystallography Open Database"}, "ground_state": {"method": "r²SCAN+rVV10", "program": "dft", "energy_above_hull_meV_per_atom": 213, "magnetic_order": "none"}, "notes_on_the_results": {"notes": ["Holes, whose edge lies at the zone-boundary point k = (0, 0.5, 0): 28.0 mₑ at 18° from the normal to the ab plane, 92 at 22° from b and 210 at 11° from the normal to the bc plane, with a harmonic mean of 58. Their density-of-states mass, with all bands and valleys, is 16.2 mₑ. At the edge's own wavevector, the next band lies 0.06 eV lower. Among the states within 0.1 eV of the edge, that vertical distance falls to about 0.02 eV.", "HSE06 puts the valence top at zone-boundary point k = (0.5, −0.5, 0), so the holes' masses may differ from these."], "on_the_method": {"known_error": "We have no test on crystals of molecules or on bands as narrow as its electrons' and holes', whose masses depend strongly on the functional, and whose real carriers often hop as small polarons."}}, "run_times": {"this_property": ["r²SCAN+rVV10 single point with band energies, 6 runs (68 atoms, 3×3×3 k-mesh): from 10 s (bands at 1 k-point) to 4.4 min (bands at 320 k-points) on 16 vCPUs, summing to 11 min.", "BoltzTraP2, band interpolation and Boltzmann transport (68 atoms, 9 bands, 463 irreducible k-points): 3 s on 4 vCPUs (Intel Xeon).", "Together these used 2.8 vCPU-hours."]}}